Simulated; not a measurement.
{"formula": "BN", "space_group": "P6_3/mmc", "property": "shifts of the vibrations at Γ with pressure", "method": {"name": "harmonic modes at Γ, from force constants by displacements in r²SCAN+rVV10, in cells with 2% less and more volume, with the shape and atoms relaxed", "program": "The DFT code, with our own scripts for the modes and their slopes", "known_error": "In our tests on 14 insulators without moments, half of 62 measured slopes, all under 10 cm⁻¹ per GPa, were met within 0.4, and nine in ten within 1.1."}, "notes": ["A Grüneisen parameter is −d ln ν/d ln V, and a slope is that times the frequency over the bulk modulus, both at zero pressure and 0 K.", "A line whose frequency is imaginary or zero is given no shift.", "In our tests, two codes' Grüneisen parameters differed by up to 0.15 for lines above 170 cm⁻¹, and mostly by up to 0.4 for those from 90 to 150, and none under 90 was compared. For a line near 90 cm⁻¹ that pressure softens fast, they were −5.9 and −4.4.", "Polar modes are taken at their transverse frequencies.", "A negative frequency is an imaginary one.", "The remaining notes are on the crystal's structure and ground state.", "The gap in r²SCAN+rVV10 is typically 20 to 30% too narrow, by our tests."], "caution": "Some of these results are doubtful; see the notes after them.", "structure": {"cell": {"a": 2.499, "c": 7.006}, "sites": [["B", "2c", "1/3", "2/3", 0.25], ["N", "2b", 0, 0, 0.25]], "relaxed_in": "r²SCAN+rVV10", "starting_structure": "a calculated one from the Materials Project"}, "values": {"highest_mode_slope_cm-1_per_GPa": null, "highest_mode_gruneisen_parameter": null, "least_gruneisen_parameter_of_modes_from_50_cm-1": null, "modes": [{"frequency_cm-1": -48, "symmetry": "E2g", "allowed_in": "Raman", "gruneisen_parameter": null, "slope_cm-1_per_GPa": null, "kinetic_energy_and_motion": "N 57%, B 43%"}, {"frequency_cm-1": 118, "symmetry": "B1g", "allowed_in": "neither Raman nor infrared", "gruneisen_parameter": null, "slope_cm-1_per_GPa": null, "kinetic_energy_and_motion": "N 57%, B 43%"}, {"frequency_cm-1": 781, "symmetry": "A2u", "allowed_in": "infrared", "gruneisen_parameter": null, "slope_cm-1_per_GPa": null, "kinetic_energy_and_motion": "B 56%, N 44%"}, {"frequency_cm-1": 822, "symmetry": "B1g", "allowed_in": "neither Raman nor infrared", "gruneisen_parameter": null, "slope_cm-1_per_GPa": null, "kinetic_energy_and_motion": "B 57%, N 43%"}, {"frequency_cm-1": 1372, "symmetry": "E2g", "allowed_in": "Raman", "gruneisen_parameter": null, "slope_cm-1_per_GPa": null, "kinetic_energy_and_motion": "B 57%, N 43%; stretches B–N"}, {"frequency_cm-1": 1373, "symmetry": "E1u", "allowed_in": "infrared", "gruneisen_parameter": null, "slope_cm-1_per_GPa": null, "kinetic_energy_and_motion": "B 56%, N 44%; stretches B–N"}], "bulk_modulus_GPa": 30, "percent_change_of_axes_for_1_percent_of_volume": {"a": 0.03, "c": 0.94}}, "measured": ["Measured: bulk modulus 36.5 GPa (hexagonal).", "Measured: bulk modulus 25.6 GPa (hexagonal layered, AA' stacking)."], "ground_state": {"method": "r²SCAN+rVV10", "program": "dft", "energy_above_hull_meV_per_atom": 14, "magnetic_order": "none"}, "notes_on_the_results": {"notes": ["An imaginary frequency means that in r²SCAN+rVV10 the crystal would distort along that vibration. Moving the atoms along the vibration at 48i cm⁻¹ would lower the space group to Cmcm, or further, depending on how its components are combined.", "No shift counts as a value, since the structure is unstable as calculated.", "Its harmonic spectrum, by frozen waves, has a mode of 48i cm⁻¹ at Γ, so the crystal may distort at 0 K, and all of this is for the undistorted structure.", "The remaining notes are on the crystal's structure and ground state.", "The crystal lies 14 meV per atom above another structure of this formula, a measured one (COD 9008997) in space group P6_3/mmc too but with its atoms arranged differently."]}, "run_times": {"this_property": ["r²SCAN+rVV10 relaxation in a fixed cell, 5 runs (4 atoms, 1,350 k-points, 1 step): 5 to 6 s each on 4 vCPUs (AMD EPYC), summing to 26 s.", "r²SCAN+rVV10 finite-difference Γ-point phonons with their ground state, 3 runs (4 atoms, 324 k-points): 11 to 12 s each on 4 vCPUs (AMD EPYC), summing to 35 s.", "Together these used 4.1 vCPU-minutes."]}}